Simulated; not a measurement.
{"formula": "Tl2Cu3(SeO3)6", "space_group": "P-1", "property": "band gap and magnetic moments under pressure", "method": {"name": "r²SCAN, from cells of slightly less and more volume with the shape and atoms relaxed, at 0 K", "program": "dft", "known_error": "In our tests of r²SCAN on nine mostly stiff crystals without moments, the gap's dE/d ln V was on average 1.0 eV from the measured one and its dE/dP 7 meV per GPa, though a soft crystal's error per GPa can be many times that, and those tests say nothing of a magnet's slopes."}, "notes": ["The slopes leave out spin–orbit coupling, which can change them.", "The remaining notes are on the crystal's structure and ground state.", "r²SCAN can choose the wrong magnetic order, or give one to a crystal that really has none."], "caution": "Some of these results are doubtful; see the notes after them.", "values": {"gap_slope_with_pressure_meV_per_GPa": -19.1, "gap_slope_with_log_volume_eV": 0.47, "least_direct_gap_slope_with_log_volume_eV": 1.17, "log_moment_slope_with_log_volume": 0.02, "hydrostatic_bulk_modulus_GPa": 24.8}, "structure": {"cell": {"a": 4.74, "b": 9.699, "c": 10.106, "alpha": 67.34, "beta": 82.03, "gamma": 79.15}, "sites": [["Tl", "2i", 0.4402, 0.3165, 0.6788], ["Cu", "1a", 0, 0, 0], ["Cu", "2i", 0.2065, 0.527, 0.0894], ["Se", "2i", 0.0858, 0.0763, 0.6509], ["Se", "2i", 0.3111, 0.6475, 0.6738], ["Se", "2i", 0.3793, 0.2158, 0.0358], ["O", "2i", 0.0211, 0.9642, 0.8256], ["O", "2i", 0.0727, 0.7462, 0.36], ["O", "2i", 0.104, 0.3608, 0.0389], ["O", "2i", 0.1287, 0.4945, 0.7295], ["O", "2i", 0.26, 0.1494, 0.9214], ["O", "2i", 0.3723, 0.6938, 0.0963], ["O", "2i", 0.4234, 0.4213, 0.4252], ["O", "2i", 0.4336, 0.1056, 0.6402], ["O", "2i", 0.4828, 0.6243, 0.8192]], "relaxed_in": "r²SCAN", "starting_structure": "a measured one from the Crystallography Open Database"}, "ground_state": {"method": "r²SCAN", "program": "dft", "energy_above_hull_meV_per_atom": 0, "band_gap_eV": 1.33, "band_gap_with_spin_orbit_eV": 1.33, "magnetic_order": "antiferromagnetic"}, "notes_on_the_results": {"notes": ["With 2% less and more volume (steps of 0.02 in ln V), and the shape and atoms relaxed, in the same magnetic order, the pressure changes by +0.55 and −0.44 GPa, which is a bulk modulus of 24.8 GPa. Each 1% of volume changes a by −0.01%, b by 0.44% and c by 0.53%, and the angles too.", "The r²SCAN gap changes by −13 meV when squeezed and by +6 meV when stretched, so dE/d ln V is 0.47 eV and dE/dP is −19.1 meV per GPa. The two sides differ, so that slope is rough.", "The least direct gap changes by −27 meV when squeezed and by +20 meV when stretched, so its dE/d ln V is 1.17 eV and its dE/dP is −47.1 meV per GPa.", "The integral of the spin density's size, which is 0.10 μB per atom, changes by −0.06% when squeezed and by +0.04% when stretched, so d ln m/d ln V is 0.02.", "A slope of under 1 eV in the volume is within the method's error, so even its sign is unsure.", "The remaining notes are on the crystal's structure and ground state.", "Without a U, the gap in r²SCAN of a compound with moments on an open d shell can be several times too narrow."]}, "run_times": {"this_property": ["r²SCAN relaxation in a fixed cell, 9 runs (58 atoms, 48 k-points, spin-polarised): from 2.0 min (5 steps) to 4.7 min (7 steps) on 16 vCPUs (AMD EPYC), summing to 26 min.", "r²SCAN single point with band energies, 3 runs (58 atoms, 48 k-points, bands at 31 k-points, spin-polarised): 78 s to 2.1 min each on 16 vCPUs (AMD EPYC), summing to 5.0 min.", "Together these used 8.3 vCPU-hours."]}}